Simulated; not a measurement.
{"series": "Crystals in I4mm with 1 Ba, 1+2 Sn and 1 X in the primitive cell: Hall coefficients", "what_changes": "the element X, and at times its site or the structure's type", "about": "These values are gathered from the members' own records, and the series may have further members that aren't given here. A pair of members is compared in the methods that have both. The methods disagree on it if two put it in opposite orders, each by more than any stated margin, and it's otherwise too close to tell if one is within that margin. Signs are counted likewise. A percentage is null where the mean size is within the margin. Agreement between methods doesn't show that they're right.", "quantities": [{"quantity": "the mean weak-field Hall coefficient at 295 K, for equal mean free paths, in 1e-10 m³/C", "methods_and_checks": ["Plane-wave PAW DFT, on perfect crystals at zero pressure, some of which may really be disordered, or stable only at another pressure or temperature. The main method is r²SCAN. Every method takes the main one's 0 K lattice. The transport is semiclassical, and the scattering isn't calculated: all states are assumed to have equal paths. The mean is a third of the Hall tensor's trace, and is negative for electrons. Our Hall coefficients missed their lab check, which was fixed beforehand for equal paths. In 15 nonmagnetic compounds at room temperature, two of them silicides and none an aluminide, the main method's differed from the measured ones by a median 59%, with one sign wrong, and 5 of 14 elements' signs were wrong too. For equal times the compounds' differed by 57%, with no sign wrong. With the phonons' own scattering they differed by 39%, with no sign wrong, in the 14 that gave a value. Most of the measurements are of films or were read off figures, and three doubtful ones were left out. Other studies of three of our worst misses, which we looked for only afterwards, differ from those used by up to tenfold and lie nearer to ours, so these figures may overstate our errors up to twofold."], "members": [{"member": "BaNiSn3 (I4mm)", "note": "In r²SCAN its bands' parts of the mean Hall coefficient for equal paths nearly cancel, so unequal scattering could change even its sign.", "r²SCAN": 1.9, "PBEsol": 1.93, "LAK": 1.57, "HSE06": 1.22, "r²SCAN with spin–orbit coupling": 1.46}, {"member": "BaPdSn3 (I4mm)", "note": "For a field along at least one axis, the Hall coefficient's sign depends on the scattering. In r²SCAN its bands' parts of the mean Hall coefficient for equal paths nearly cancel, so unequal scattering could change even its sign.", "r²SCAN": 1.27, "PBEsol": 1.29, "LAK": 1.65, "HSE06": 1.23, "r²SCAN with spin–orbit coupling": 0.583}, {"member": "BaPtSn3 (I4mm)", "note": "In r²SCAN its bands' parts of the mean Hall coefficient for equal paths nearly cancel, so unequal scattering could change even its sign.", "r²SCAN": 2.64, "PBEsol": 2.91, "LAK": 2.59, "HSE06": 2.37, "r²SCAN with spin–orbit coupling": 1.34}, {"member": "BaAuSn3 (I4mm)", "note": "In r²SCAN its ρλ differs 4.4-fold between directions, so a polycrystal's Hall coefficient can lie far from this mean.", "r²SCAN": 11.6, "PBEsol": 9.74, "LAK": 12.7, "HSE06": 12.9, "r²SCAN with spin–orbit coupling": 12.5}], "agreement": {"margin": 0.05, "all methods": {"on_each_member's_sign": {"agree": 4, "disagree": 0}, "on_each_pair's_order": {"agree": 4, "disagree": 2}}, "PBEsol against r²SCAN": {"on_each_member's_sign": {"agree": 4, "disagree": 0}, "on_each_pair's_order": {"agree": 6, "disagree": 0}, "mean_difference": -0.385, "mean_absolute_difference_as_percent_of_the_mean_size": 12.5, "mean_absolute_difference_in_changes_between_members_as_percent_of_their_mean_size": 20.2}, "LAK against r²SCAN": {"on_each_member's_sign": {"agree": 4, "disagree": 0}, "on_each_pair's_order": {"agree": 5, "disagree": 1}, "mean_difference": 0.275, "mean_absolute_difference_as_percent_of_the_mean_size": 10.7, "mean_absolute_difference_in_changes_between_members_as_percent_of_their_mean_size": 14.9}, "HSE06 against r²SCAN": {"on_each_member's_sign": {"agree": 4, "disagree": 0}, "on_each_pair's_order": {"agree": 5, "disagree": 0, "too_close_to_tell": 1}, "mean_difference": 0.0775, "mean_absolute_difference_as_percent_of_the_mean_size": 13.2, "mean_absolute_difference_in_changes_between_members_as_percent_of_their_mean_size": 19.4}, "r²SCAN with spin–orbit coupling against r²SCAN": {"on_each_member's_sign": {"agree": 4, "disagree": 0}, "on_each_pair's_order": {"agree": 5, "disagree": 1}, "mean_difference": -0.382, "mean_absolute_difference_as_percent_of_the_mean_size": 19.1, "mean_absolute_difference_in_changes_between_members_as_percent_of_their_mean_size": 21.6}}}, {"quantity": "the mean weak-field Hall coefficient at 295 K, for equal relaxation times, in 1e-10 m³/C", "methods_and_checks": ["Plane-wave PAW DFT, on perfect crystals at zero pressure, some of which may really be disordered, or stable only at another pressure or temperature. The main method is r²SCAN. Every method takes the main one's 0 K lattice. The transport is semiclassical, and the scattering isn't calculated: all states are assumed to have equal times. The mean is a third of the Hall tensor's trace, and is negative for electrons. Our Hall coefficients missed their lab check, which was fixed beforehand for equal paths. In 15 nonmagnetic compounds at room temperature, two of them silicides and none an aluminide, the main method's differed from the measured ones by a median 59%, with one sign wrong, and 5 of 14 elements' signs were wrong too. For equal times the compounds' differed by 57%, with no sign wrong. With the phonons' own scattering they differed by 39%, with no sign wrong, in the 14 that gave a value. Most of the measurements are of films or were read off figures, and three doubtful ones were left out. Other studies of three of our worst misses, which we looked for only afterwards, differ from those used by up to tenfold and lie nearer to ours, so these figures may overstate our errors up to twofold."], "members": [{"member": "BaNiSn3 (I4mm)", "note": "In r²SCAN its bands' parts of the mean Hall coefficient for equal paths nearly cancel, so unequal scattering could change even its sign.", "r²SCAN": 3.97, "PBEsol": 3.85, "LAK": 4.0, "HSE06": 3.79, "r²SCAN with spin–orbit coupling": 4.17}, {"member": "BaPdSn3 (I4mm)", "note": "For a field along at least one axis, the Hall coefficient's sign depends on the scattering. In r²SCAN its bands' parts of the mean Hall coefficient for equal paths nearly cancel, so unequal scattering could change even its sign.", "r²SCAN": 3.89, "PBEsol": 3.68, "LAK": 3.93, "HSE06": 3.79, "r²SCAN with spin–orbit coupling": 3.75}, {"member": "BaPtSn3 (I4mm)", "note": "In r²SCAN its bands' parts of the mean Hall coefficient for equal paths nearly cancel, so unequal scattering could change even its sign.", "r²SCAN": 5.06, "PBEsol": 4.75, "LAK": 5.18, "HSE06": 4.84, "r²SCAN with spin–orbit coupling": 4.59}, {"member": "BaAuSn3 (I4mm)", "note": "In r²SCAN its ρλ differs 4.4-fold between directions, so a polycrystal's Hall coefficient can lie far from this mean.", "r²SCAN": 8.78, "PBEsol": 8.28, "LAK": 8.95, "HSE06": 9.09, "r²SCAN with spin–orbit coupling": 8.89}], "agreement": {"margin": 0.05, "all methods": {"on_each_member's_sign": {"agree": 4, "disagree": 0}, "on_each_pair's_order": {"agree": 5, "disagree": 0, "too_close_to_tell": 1}}, "PBEsol against r²SCAN": {"on_each_member's_sign": {"agree": 4, "disagree": 0}, "on_each_pair's_order": {"agree": 6, "disagree": 0}, "mean_difference": -0.285, "mean_absolute_difference_as_percent_of_the_mean_size": 5.3, "mean_absolute_difference_in_changes_between_members_as_percent_of_their_mean_size": 7.9}, "LAK against r²SCAN": {"on_each_member's_sign": {"agree": 4, "disagree": 0}, "on_each_pair's_order": {"agree": 6, "disagree": 0}, "mean_difference": 0.09, "mean_absolute_difference_as_percent_of_the_mean_size": 1.7, "mean_absolute_difference_in_changes_between_members_as_percent_of_their_mean_size": 3.2}, "HSE06 against r²SCAN": {"on_each_member's_sign": {"agree": 4, "disagree": 0}, "on_each_pair's_order": {"agree": 5, "disagree": 0, "too_close_to_tell": 1}, "mean_difference": -0.0475, "mean_absolute_difference_as_percent_of_the_mean_size": 3.7, "mean_absolute_difference_in_changes_between_members_as_percent_of_their_mean_size": 10.6}, "r²SCAN with spin–orbit coupling against r²SCAN": {"on_each_member's_sign": {"agree": 4, "disagree": 0}, "on_each_pair's_order": {"agree": 6, "disagree": 0}, "mean_difference": -0.075, "mean_absolute_difference_as_percent_of_the_mean_size": 4.2, "mean_absolute_difference_in_changes_between_members_as_percent_of_their_mean_size": 14.3}}}, {"quantity": "the transverse magnetoresistance at 295 K, in 10 T and for a path of 10 nm, in %", "methods_and_checks": ["Plane-wave PAW DFT, on perfect crystals at zero pressure, some of which may really be disordered, or stable only at another pressure or temperature. The main method is r²SCAN. Every method takes the main one's 0 K lattice. The transport is semiclassical, and the scattering isn't calculated: all states are assumed to have equal paths. It's a mean over three axes at right angles, and has no lab check."], "members": [{"member": "BaNiSn3 (I4mm)", "r²SCAN": 2.3, "PBEsol": 2.5, "LAK": 2.1, "HSE06": 2.3, "r²SCAN with spin–orbit coupling": 2.1}, {"member": "BaPdSn3 (I4mm)", "r²SCAN": 2.2, "PBEsol": 2.3, "LAK": 2.1, "HSE06": 2.2, "r²SCAN with spin–orbit coupling": 2.0}, {"member": "BaPtSn3 (I4mm)", "r²SCAN": 2.0, "PBEsol": 2.1, "LAK": 1.9, "HSE06": 2.0, "r²SCAN with spin–orbit coupling": 1.8}, {"member": "BaAuSn3 (I4mm)", "r²SCAN": 1.3, "PBEsol": 1.9, "LAK": 1.3, "HSE06": 1.2, "r²SCAN with spin–orbit coupling": 1.0}], "agreement": {"margin": 0.01, "all methods": {"on_each_member's_sign": {"agree": 4, "disagree": 0}, "on_each_pair's_order": {"agree": 5, "disagree": 0, "too_close_to_tell": 1}}, "PBEsol against r²SCAN": {"on_each_member's_sign": {"agree": 4, "disagree": 0}, "on_each_pair's_order": {"agree": 6, "disagree": 0}, "mean_difference": 0.25, "mean_absolute_difference_as_percent_of_the_mean_size": 12.8, "mean_absolute_difference_in_changes_between_members_as_percent_of_their_mean_size": 50.0}, "LAK against r²SCAN": {"on_each_member's_sign": {"agree": 4, "disagree": 0}, "on_each_pair's_order": {"agree": 5, "disagree": 0, "too_close_to_tell": 1}, "mean_difference": -0.1, "mean_absolute_difference_as_percent_of_the_mean_size": 5.1, "mean_absolute_difference_in_changes_between_members_as_percent_of_their_mean_size": 18.7}, "HSE06 against r²SCAN": {"on_each_member's_sign": {"agree": 4, "disagree": 0}, "on_each_pair's_order": {"agree": 6, "disagree": 0}, "mean_difference": -0.025, "mean_absolute_difference_as_percent_of_the_mean_size": 1.3, "mean_absolute_difference_in_changes_between_members_as_percent_of_their_mean_size": 9.4}, "r²SCAN with spin–orbit coupling against r²SCAN": {"on_each_member's_sign": {"agree": 4, "disagree": 0}, "on_each_pair's_order": {"agree": 6, "disagree": 0}, "mean_difference": -0.225, "mean_absolute_difference_as_percent_of_the_mean_size": 11.5, "mean_absolute_difference_in_changes_between_members_as_percent_of_their_mean_size": 9.4}}}]}